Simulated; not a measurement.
{"formula": "Rb2HgI2F2", "space_group": "I4/mmm", "property": "band gap", "method": {"name": "HSE06, without phonons or spin–orbit coupling, but for the values that name the coupling", "program": "dft", "known_error": "In our tests on 150 semiconductors to which it gave 1 to 4 eV, HSE06 missed the measured gap by 0.3 eV on average, and was up to about 1 eV too narrow in ionic ones."}, "notes": ["The change that spin–orbit coupling makes to the gap is from HSE06 made self-consistent with it.", "In our tests on 16 gaps under 4 eV, HSE06 with the coupling was 0.2 eV narrower than measured on average, and it can be 1 eV narrower in an ionic crystal.", "Coordinates of k are in the reciprocal axes of the conventional cell."], "structure": {"cell": {"a": 4.913, "c": 16.689}, "sites": [["Rb", "4e", 0, 0, 0.3978], ["Hg", "2a", 0, 0, 0], ["I", "4e", 0, 0, 0.1665], ["F", "4c", 0, 0.5, 0]], "relaxed_in": "r²SCAN+rVV10", "starting_structure": "a calculated one from the Alexandria database"}, "values": {"band_gap_eV": 3.08, "gap_type": "indirect", "valence_top_at": "zone-boundary point k = (0.5, 0.5, 0.5)", "conduction_bottom_at": "Γ", "least_direct_gap_eV": 3.22, "least_direct_gap_at": "Γ", "band_gap_with_spin_orbit_eV": 2.75, "least_direct_gap_with_spin_orbit_eV": 2.9}, "ground_state": {"method": "r²SCAN+rVV10", "program": "dft", "energy_above_hull_meV_per_atom": 0, "band_gap_eV": 2.3, "band_gap_with_spin_orbit_eV": 2.09, "magnetic_order": "none"}, "run_times": {"this_property": ["HSE06 single point with band energies, 2 runs (7 atoms): 10 s (25 k-points, bands at 2 k-points) and 25 s (75 k-points, bands at 5 k-points) on 16 vCPUs (Intel Xeon).", "HSE06+SOC single point with band energies (7 atoms, 25 k-points, bands at 2 k-points): 2.4 min on 16 vCPUs (Intel Xeon).", "Together these used 48 vCPU-minutes."]}}